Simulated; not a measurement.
{"formula": "Pd3Au5", "space_group": "Cmmm", "property": "orbital make-up of the electronic states", "method": {"name": "r²SCAN, with Löwdin's projections of the states", "program": "our DFT code", "known_error": "In our tests on 61 crystals, our DFT code and VASP agreed within 0.05 eV on a centre and 1 point on a share nine times in ten, but another choice of orbitals often changes a share by 10 to 60% of itself, and typically moves a centre by 0.1 eV, or by 0.3 for an early metal's d and 0.7 for a metal's p."}, "notes": ["Our DFT code projects the states on free atoms' orbitals, made orthogonal by Löwdin's method, and our own script averages over energy, so counts and shares are approximate.", "A shell's centre is the mean energy of the middle 80% of its filled states, over all its element's atoms, and its marks are the means around their 10% and 90% points. Its count includes its share of the bonds, so a formally empty shell has one too.", "Energies are from the Fermi level, and states are counted down to −12 eV. A shell may have gaps between its marks, so its centre is a mean and needn't be a level. Weight in a distant band can pull a mark far out, and the centre too.", "Densities of states are of both spins, and are converged to about 5%, except beside narrow peaks and in dips. Those at the Fermi level are averaged over about 0.1 eV, so beside a steep edge they take in its tail.", "The rest of the states lies in shells that aren't named, such as most elements' outer s, or in no orbital, as between the atoms. Most metals' empty p shells aren't projected on, so their neighbours' counts and shares take in part of that weight.", "These states are calculated without spin–orbit coupling, which would split Au 5d."], "values": {"filled_shells": {"Pd 4d": {"electrons_per_atom": 9.5, "centre_eV": -1.99, "lower_mark_eV": -4.7, "upper_mark_eV": -0.6}, "Au 5d": {"electrons_per_atom": 9.7, "centre_eV": -4.03, "lower_mark_eV": -5.8, "upper_mark_eV": -1.5}}, "states_at_the_fermi_level_per_eV_per_atom": 0.33, "mean_states_per_eV_per_atom_in_ranges_from_the_fermi_level": {"−1.5 to 0 eV": 1.52, "−0.3 to 0 eV": 0.49, "0 to 0.3 eV": 0.31, "0 to 1.5 eV": 0.27}, "shares_at_the_fermi_level_percent": {"Pd 4d": 43, "Au 5d": 21, "the rest": 36}, "states_at_the_fermi_level_per_eV_per_atom_of_its_element": {"Pd 4d": 0.38, "Au 5d": 0.11}}, "structure": {"cell": {"a": 7.935, "b": 8.164, "c": 4.072}, "sites": [["Pd", "2a", 0, 0, 0], ["Pd", "4j", 0, 0.2522, 0.5], ["Au", "2b", 0.5, 0, 0], ["Au", "4e", 0.25, 0.25, 0], ["Au", "4h", 0.2435, 0, 0.5]], "relaxed_in": "r²SCAN", "starting_structure": "a calculated one from the Alexandria database"}, "ground_state": {"method": "r²SCAN", "program": "our DFT code", "energy_above_hull_meV_per_atom": 10, "magnetic_order": "none"}, "notes_on_the_results": {"notes": ["Within 1.5 eV of the Fermi level the density of states, per eV and atom and averaged over about 0.1 eV, is highest (2.22) at −1.40 eV. It stays above half of that from −1.93 to −0.43 eV, which reaches beyond those 1.5 eV. Within 1.5 eV of the Fermi level it is lowest (0.20) at +1.10 eV."]}, "run_times": {"this_property": ["Our DFT code, r²SCAN single point with density of states (8 atoms, 324 k-points, 2,304-point k-mesh for the density of states): 26 s on 16 vCPUs (AMD EPYC)."]}}